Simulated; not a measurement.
{"formula": "LiUO2(AsO4)·4H2O", "space_group": "P4/n", "property": "Seebeck coefficient against doping and temperature", "of": {"carriers": "electrons"}, "method": {"name": "Boltzmann equation at a constant relaxation time, on HSE06's bands with spin–orbit coupling, as our own script fitted them to its levels and r²SCAN's", "program": "The DFT code and BoltzTraP2 26.3.1", "known_error": "In our only tests with gaps over 1 eV in r²SCAN, on three oxides and TiCoSb, whose gaps reach 2.2 eV, it fell short of all 14 measured coefficients, typically by a third. Our checks add no k-points between the lines that a note describes, so a value can occasionally be off by several times what they show, above all where many bands cross near an edge, as in a supercell."}, "notes": ["Each mass is that of one parabolic band with as many electrons and the same conductivity or Seebeck coefficient.", "While one sign of carrier conducts, the coefficient depends on how the relaxation time changes with energy, and not on its length. The second set of values has scattering in proportion to the density of states, which in doped crystals missed measurements by more, nearly always falling short, and sometimes had the wrong sign.", "Doping only moves the Fermi level in the static crystal's bands, which is crude at 10²¹ per cm³. Phonon drag and polarons are left out, and whether the crystal can be so doped or so heated isn't calculated.", "The remaining notes are on the crystal's structure and ground state.", "Where empty 5f levels set the gap, that in r²SCAN+rVV10 can be far narrower than a hybrid functional's, and we haven't tested it against measurement.", "With spin–orbit coupling a gap in r²SCAN+rVV10 is usually too narrow, so it needn't be nearer the real one than the gap without."], "caution": "Some of these results are doubtful; see the notes after them.", "structure": {"origin_choice": 2, "cell": {"a": 6.993, "c": 9.052}, "sites": [["Li", "2a", 0.25, 0.75, 0], ["U", "2c", 0.25, 0.25, 0.3889], ["H", "8g", 0.0807, 0.1087, 0.8918], ["H", "8g", 0.0717, 0.8376, 0.2229], ["As", "2b", 0.25, 0.75, 0.5], ["O", "2c", 0.25, 0.25, 0.1914], ["O", "2c", 0.25, 0.25, 0.5863], ["O", "8g", 0.0283, 0.8052, 0.1231], ["O", "8g", 0.0713, 0.6824, 0.6134]], "relaxed_in": "r²SCAN+rVV10", "starting_structure": "a measured one, of the deuterated compound, from the Crystallography Open Database"}, "values": {"net_doping_per_cm3": [1e+18, 1e+19, 1e+20, 1e+21], "seebeck_coefficient_microvolt_per_K": {"300 K": [-792, -593, -394, -190], "600 K": [-840, -641, -443, -244], "900 K": [-857, -659, -460, -260]}, "seebeck_coefficient_with_scattering_by_density_of_states_microvolt_per_K": {"300 K": [-804, -605, -407, -206], "600 K": [-884, -685, -487, -291], "900 K": [-895, -696, -498, -298]}, "seebeck_coefficient_by_axis_microvolt_per_K": {"a": {"300 K": [-792, -593, -394, -190], "600 K": [-840, -641, -443, -244], "900 K": [-857, -659, -460, -260]}, "c": {"300 K": [null, null, null, null], "600 K": [null, null, null, null], "900 K": [null, null, null, null]}}, "conductivity_over_relaxation_time_1e18_per_ohm_m_s": {"300 K": [0.00017, 0.0017, 0.017, 0.15], "600 K": [9.7e-05, 0.00097, 0.0096, 0.09], "900 K": [7.4e-05, 0.00074, 0.0074, 0.071]}, "conductivity_over_relaxation_time_by_axis_1e18_per_ohm_m_s": {"a": {"300 K": [0.00025, 0.0025, 0.025, 0.23], "600 K": [0.00014, 0.0014, 0.014, 0.14], "900 K": [0.00011, 0.0011, 0.011, 0.11]}, "c": {"300 K": [null, null, null, null], "600 K": [null, null, null, null], "900 K": [null, null, null, null]}}, "fermi_level_above_the_conduction_band_bottom_eV": {"300 K": [-0.22, -0.16, -0.1, -0.04], "600 K": [-0.46, -0.34, -0.22, -0.1], "900 K": [-0.71, -0.53, -0.35, -0.16]}, "conductivity_mass_in_electron_masses": {"300 K": [170, 170, 170, 190], "600 K": [290, 290, 290, 310], "900 K": [380, 380, 380, 400]}, "seebeck_mass_in_electron_masses": {"300 K": [10, 10, 10, 8.8], "600 K": [7.3, 7.3, 7.3, 7.0], "900 K": [5.6, 5.6, 5.5, 5.3]}, "highest_power_factor_over_relaxation_time_1e10_W_per_m_K2_s": {"300 K": 0.55, "600 K": 0.54, "900 K": 0.48}, "doping_at_that_power_factor_per_cm3": {"300 K": 9e+20, "600 K": 1e+21, "900 K": 1e+21}, "seebeck_coefficient_at_that_power_factor_microvolt_per_K": {"300 K": -204, "600 K": -244, "900 K": -260}, "gap_of_these_bands_eV": 4.62}, "ground_state": {"method": "r²SCAN+rVV10", "program": "dft", "energy_above_hull_meV_per_atom": 0, "magnetic_order": "none"}, "notes_on_the_results": {"notes": ["Those differ slightly, which adds to the error of any difference between the runs, and can by itself fail a check.", "The electrons are so heavy that they may hop rather than move in bands, which the calculation assumes.", "The bands are r²SCAN's, corrected by a fit to HSE06's own levels at 21 k-points. Near the edges the fit misses a point that is left out of it by about 4 meV, on average.", "The bands have a gap of 4.62 eV, against a gap of 2.62 eV in r²SCAN with spin–orbit coupling. HSE06 places f bands only roughly, so these results would be unreliable if the narrow f bands of U lay near a band edge, which this calculation doesn't tell.", "Within 0.3 eV of their bottom, the conduction bands have minima at A (one valley, shared by 2 bands), at A (one valley, 0.11 eV higher) and at M (one valley, 0.12 eV higher). Valleys with a barrier of under 15 meV between them count as one. Where two bands cross, the interpolation can make the crossing look like a valley.", "The electrons are so heavy that their band is probably the f band of U, so these values are unreliable.", "The sums count the calculated bands' states within 1.2 eV of the band edges, with BoltzTraP2's limit on the Fermi function's argument (fd._FD_XMAX) set to 60. For the second set, our script finds the mean squared velocity at each energy in bins of 0.005 meV, on up to eight randomly shifted k-meshes.", "BoltzTraP2 interpolated the bands from 70 k-points that symmetry leaves distinct, and misses further points near the edges by about 1 meV. The crystal's lattice planes lie up to 9.1 Å apart, so each k-point near a band edge was put on a line of 12 across the zone, at right angles to those planes. As a check, the sums were repeated with lines of half as many, and with a Fourier series that is smoother from one line to the next, each time with other random shifts. That changes the given tables of Seebeck coefficients and conductivities by 2% or less, with a coefficient's size taken as at least 86 μV/K and at most 500. Any that it changes by over 5%, or doesn't give, is null, as is an axis's coefficient wherever its conductivity is. So is any mass or power factor that rests on one, or itself changes by over 10%, or whose best doping isn't settled. The values along an axis are null wherever it conducts under 2% as well as the best, since the fit's errors of a few meV can exceed the bands' own dispersion along it.", "The values without an axis are for grains of all orientations side by side. It can conduct under 5% as well along c as it does at best, so the coefficient there is of little use.", "The highest power factor is sought among the dopings of 10¹⁷ to 10²¹ per cm³ that give the coefficient the carriers' own sign, and leave the Fermi level within 0.5 eV of the gap. At 600 and 900 K it is still rising at one of those limits."]}, "run_times": {"this_property": ["r²SCAN single point (42 atoms, 36 k-points): 28 s on 4 vCPUs (AMD EPYC).", "r²SCAN single point (42 atoms, 96 k-points): 15 s on 16 vCPUs (AMD EPYC).", "r²SCAN single point with band energies, 2 runs (42 atoms, 36 k-points): 11 s (bands at 17 k-points) and 15 s (bands at 37 k-points) on 16 vCPUs (AMD EPYC).", "r²SCAN+SOC single point with band energies, 4 runs (42 atoms, 36 k-points): from 14 s (bands at 4 k-points) to 2.0 min (bands at 40 k-points) on 16 vCPUs (Intel Xeon), summing to 3.3 min.", "Gaussian-process model of a hybrid's correction to the bands, 3 runs: 1 s each on 4 vCPUs (AMD EPYC), summing to 3 s.", "HSE06+SOC single point with band energies, 2 runs (42 atoms, 8 k-points, light settings): 19 min (bands at 8 k-points) and 20 min (bands at 9 k-points) on 32 vCPUs (Intel Xeon).", "r²SCAN+SOC single point with band energies (42 atoms, 36 k-points, bands at 56 k-points): 4.6 min on 16 vCPUs (Intel Xeon).", "BoltzTraP2, band interpolation and Boltzmann transport, 3 runs (42 atoms, 22 bands): from 20 s to 25 s (both of those: 70 irreducible k-points) on 4 vCPUs (AMD EPYC), summing to 67 s.", "BoltzTraP2, band interpolation and search for valleys (42 atoms, 22 bands, 20 irreducible k-points): 3 s on 4 vCPUs (AMD EPYC).", "Together these used 23 vCPU-hours."]}}